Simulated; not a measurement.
{"formula": "C12H12CrO6", "space_group": "R3", "property": "refractive index and optical absorption", "method": {"name": "r²SCAN+rVV10 by independent particles, moved to HSE06's gap, without excitons, local fields, phonons or spin–orbit coupling", "program": "dft", "known_error": "In our tests on three crystals of molecules or rare-gas atoms the refractive index was 6 to 9% too high, partly because their relaxed cells are denser than the measured ones."}, "notes": ["The onsets rest on HSE06's gap, which is too narrow in such crystals, and leave out excitons, which lower a real edge and so take back much of that error, or reverse it. In our two tests, that gap lay 0.3 and 0.4 eV above the measured edge of absorption.", "Coordinates of k are in the reciprocal axes of the conventional cell.", "The remaining notes are on the crystal's structure and ground state.", "In a crystal of molecules, the gap in r²SCAN+rVV10 was typically 35 to 45% narrower than by G₀W₀ in our tests."], "structure": {"cell": {"a": 12.282, "c": 6.762}, "sites": [["Cr", "3a", 0, 0, -0.0056], ["H", "9b", 0.0087, 0.317, 0.3331], ["H", "9b", 0.0226, 0.5705, 0.8225], ["H", "9b", 0.0325, 0.5417, 0.075], ["H", "9b", 0.2136, 0.7805, 0.9079], ["C", "9b", 0.043, 0.906, 0.8408], ["C", "9b", 0.0641, 0.1327, 0.251], ["C", "9b", 0.0593, 0.5285, 0.9262], ["C", "9b", 0.1321, 0.0676, 0.2507], ["O", "9b", 0.0033, 0.399, 0.8835], ["O", "9b", 0.0712, 0.8438, 0.7492]], "relaxed_in": "r²SCAN+rVV10", "starting_structure": "a measured one from the Crystallography Open Database"}, "values": {"refractive_index_at_long_wavelengths": 1.83, "electronic_permittivity": 3.35, "refractive_index_at_589_nm": 1.89, "refractive_index_at_589_nm_by_polarisation": {"across c": 1.87, "along c": 1.92}, "birefringence_at_long_wavelengths": 0.022, "birefringence_at_589_nm": 0.048, "abbe_number": 20, "onset_of_direct_absorption_at_1_per_μm_eV": 4.41, "onset_above_band_gap_eV": 0.01, "onset_of_direct_absorption_at_10_per_μm_eV": 4.41, "direct_absorption_at_589_nm_per_μm": 0, "efficiency_of_an_ideal_solar_cell_0.5_μm_thick_by_direct_absorption_percent": 0.0}, "ground_state": {"method": "r²SCAN+rVV10", "program": "dft", "energy_above_hull_meV_per_atom": 294, "magnetic_order": "none"}, "notes_on_the_results": {"notes": ["Every transition is moved up by 0.85 eV, which makes the least direct gap 4.41 eV, as in HSE06. That is also its band gap, to within 0.02 eV.", "The transition across r²SCAN+rVV10's least direct gap, at a point near k = (0, 0.02, 0.24), is weak: its Kane energy 2|p|²/m is 0.41 eV, as a mean over polarisations (0.06 across c and 1.1 along c). Several states lie at each end, and the Kane energy is summed over those at one end. The first transition at that point whose mean Kane energy is 1 eV or more lies 1.52 eV higher. But absorption is strong just above that gap, so the transition across the least direct gap doesn't describe the edge.", "Up to 11 eV, the mean ε₂, smoothed by 0.1 eV, has 9 peaks, of which the lowest in energy and the most prominent are 5.9 at 4.5 eV, 2.9 at 5.0 eV, 8.4 at 6.0 eV and 5.1 at 6.9 eV.", "The remaining notes are on the crystal's structure and ground state.", "Its volume ends 8% smaller than in the measured structure from which it began. The calculation leaves out thermal and zero-point expansion."]}, "run_times": {"this_property": ["HSE06 single point with band energies (31 atoms, 3×3×3 k-mesh, bands at 6 k-points): 37 s on 16 vCPUs (AMD EPYC).", "r²SCAN+rVV10 single point with independent-particle optics (31 atoms, 4×4×4 k-mesh, 134 bands, k·p interpolation between the k-points): 20 s on 16 vCPUs (AMD EPYC).", "r²SCAN+rVV10 single point with independent-particle optics (31 atoms, 4×4×4 k-mesh, 1 k-point for the optics, 52 empty bands): 24 s on 16 vCPUs (AMD EPYC).", "Together these used 22 vCPU-minutes."]}}